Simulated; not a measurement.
{"property": "XPS core-level shifts at a defect", "host": "bulk 2H-MoS₂", "formula": "MoS2", "space_group": "P6_3/mmc", "defect": "P on a site of S next to a vacancy of S", "symbol": "P_S–v_S(-1)", "charge": -1, "series": ["Core-level shifts of P in bulk 2H-MoS₂", "Core-level shifts of the host's atoms around a guest on a site of S next to a vacancy of S in bulk 2H-MoS₂"], "method": "Every value is calculated by DFT, and not measured, in the plane-wave PAW program VASP 6.6.1. The cell has 120 sites, on the measured lattice (Physical Review B 65, 0921051, 2002), with one mean-value k-point, a cutoff of 320 eV and the PAW files Mo_sv, P_GW and S_GW. The start is the lowest state of this charge in an earlier search of many sites, shapes and spins, in r²SCAN and HSE06. Its relaxation is in the meta-GGA r²SCAN, as a closed shell. That state's bonds, charges and core levels are used to choose at most three atoms, within 5.5 Å of the defect. On that structure, r²SCAN, the screened hybrid HSE06 and the GGA PBEsol give each one's binding energy as the difference of two total energies (ΔSCF), without and with a whole core hole. Its electron leaves the cell, the valence electrons relax, and the atoms and the other core electrons are held. The hole has no spin, and there is no spin–orbit coupling. Such an energy holds a constant of the PAW file, so only its shift is given, from a reference in the same supercell. Our own code aligns each cell with the perfect one by its far atoms' core levels, and takes out the potential of a charged defect's images, as Kumagai and Oba's point charges (Phys. Rev. B 89, 195205) in the crystal's calculated static permittivity. Bader charges are from critic2, with the smooth valence density summed in the whole density's basins, so they can differ from all-electron ones. The warm-ups start from neutral atoms' density, which in a charged cell draws a harmless warning from VASP's mixer (BRMIX).", "definitions": "A positive shift is to a higher binding energy. It's that between two peaks of one sample, with one Fermi level, in the limit of few defects. A defect that moves the Fermi level also moves all the peaks together, which isn't counted. A charged defect's own potential is counted, with no screening by free carriers or by a nearby defect of the other sign. The initial-state part is from the Kohn–Sham core level in the ground state, and the screening part is the rest, which is negative where the electrons screen the hole better than at the reference. The final state is the one that an SCF with a closed shell reached, and there are no satellites, widths or intensities. Few atoms lie beside a dilute defect, so a shift doesn't show that its peak could be seen. A small v is a vacancy.", "lab_check": "This method missed its lab check, whose mark was a mean miss of 25%. On 36 shifts of a host's atom with one or two known bonds changed, r²SCAN's mean miss was 0.63 eV, or 56% of the measured shifts' mean size (59% in HSE06 and 52% in PBEsol). Of the 34 that were measured at 0.3 eV or more, it gave 33 the right sign and 1 almost no shift, but it gave the smaller shift of Si–H in silicon the wrong sign. All are lines of O, C, Si, Ge or As, so no metal's line was checked, and none was measured at a lone defect in a bulk crystal. They are of the same bond at a surface, at an interface or in a film, where its strain, screening and charge differ. Our shift was too large in 13 of the 14 where our defect was charged (mostly O–H), and too small in 15 of the 22 where it was neutral. On 6 shifts between two forms of a guest, mostly in heavily doped or implanted samples, r²SCAN's mean miss was 2.55 eV (89%), with every sign right. Most of that miss is from two shifts in SiO₂ between forms of opposite charge, which it made about 2.5 times too large.", "known_error": "In our tests in r²SCAN, a cell about twice as large moved 35 shifts at 16 charged defects by a mean 0.02 eV (1.5% of their mean size) and at most 0.08, and 12 shifts at 6 neutral ones by a mean 0.04 eV (6%) and at most 0.15, at a deep defect in silicon. A cutoff of 600 eV with harder PAW files for the light elements moved 20 shifts by a mean 0.01 eV (0.7%). Like atoms' core levels in the perfect cells differ by up to 0.04 eV, and mostly by under 0.01, so a shift of under 0.1 eV means little. Searching 61 defects again, with three times the random moves, found a lower state at 7 of their 183 stable charges (4%).", "notes": ["In our tests on a few gas molecules, the frozen core of this PAW file for P made P 2p shifts about 8% larger than all-electron ΔSCF's in PySCF.", "In our test on one pair of gas molecules, the frozen core of this PAW file for Mo made the Mo 3d shift 7% larger than all-electron ΔSCF's in PySCF.", "In our tests on a few gas molecules, the frozen core of this PAW file for S made S 2p shifts about 6% larger than all-electron ΔSCF's in PySCF."], "lines": [{"line": "P 2p", "atom": "P1", "which": "the defect's own P", "neighbours_in_r²SCAN": "3 Mo at 2.40 to 2.46 Å and 2 S at 3.07 to 3.09 Å", "Bader_charge_in_r²SCAN_e": -0.44, "against": "the line of P_S(-1) in the same crystal", "shift_eV": {"r²SCAN": 0.04, "HSE06": 0.04, "PBEsol": 0.04}, "agreement_between_methods": "The three methods agree that it's within 0.1 eV of zero. They span 0.00 eV.", "parts_in_r²SCAN_eV": {"initial_state": 0.09, "screening": -0.05}, "alignment_and_images_included_in_r²SCAN_eV": -0.08, "reference_sites_in_r²SCAN": [{"neighbours": "3 Mo at 2.44 Å", "Bader_charge_e": -0.42}]}, {"line": "Mo 3d", "atom": "Mo4", "which": "the Mo whose bonds the defect changes most, or one of several such, which is on or near a site of its own, 2.4 Å from the nearest part of the defect", "neighbours_in_r²SCAN": "4 S at 2.37 to 2.39 Å and 1 P at 2.40 Å", "Bader_charge_in_r²SCAN_e": 1.0, "against": "the line of Mo in the perfect crystal", "shift_eV": {"r²SCAN": -0.79, "HSE06": -0.79, "PBEsol": -0.77}, "agreement_between_methods": "The three methods agree on the sign. They span 0.02 eV, or 3% of their mean size.", "parts_in_r²SCAN_eV": {"initial_state": -0.73, "screening": -0.06}, "alignment_and_images_included_in_r²SCAN_eV": -0.34, "reference_sites_in_r²SCAN": [{"neighbours": "6 S at 2.40 Å", "Bader_charge_e": 1.24}]}, {"line": "S 2p", "atom": "S12", "which": "of the S at and around the defect, the one with the largest initial-state shift, which is on or near a site of its own, 3.2 Å from the nearest part of the defect", "neighbours_in_r²SCAN": "3 Mo at 2.36 to 2.37 Å", "Bader_charge_in_r²SCAN_e": -0.67, "against": "the line of S in the perfect crystal", "shift_eV": {"r²SCAN": -0.51, "HSE06": -0.52, "PBEsol": -0.5}, "agreement_between_methods": "The three methods agree on the sign. They span 0.02 eV, or 4% of their mean size.", "parts_in_r²SCAN_eV": {"initial_state": -0.56, "screening": 0.05}, "alignment_and_images_included_in_r²SCAN_eV": -0.34, "reference_sites_in_r²SCAN": [{"neighbours": "3 Mo at 2.40 Å", "Bader_charge_e": -0.62}]}], "structure_in_r²SCAN": {"shape": "One P lies on a 3-fold site of S, with 3 Mo at 2.40 to 2.46 Å and 2 S at 3.07 to 3.09 Å. A 3-fold site of S is empty, 3.08 Å from the P.", "largest_force_eV_per_Å": 0.03, "triplet_above_the_closed_shell_at_this_structure_and_k_point_eV": 0.77, "nearest_and_most_shifted_atoms": {"columns": "atom, x, y and z (Å from the defect's middle), Bader charge (e), and initial-state shift (eV; Mo 3d, P 2p and S 2p) from its own site in the perfect crystal, or for one of the defect's own atoms from its reference", "rows": ["P1 1.543 -0.001 -0.016 -0.44 +0.09", "Mo2 -3.081 0.879 1.612 +1.07 -0.46", "Mo3 -1.547 -1.773 1.610 +1.07 -0.47", "Mo4 0.009 0.889 1.607 +1.00 -0.73", "Mo5 1.594 -1.806 1.596 +1.15 -0.68", "Mo6 3.197 0.915 1.558 +1.15 -0.68", "S7 0.010 -2.664 0.025 -0.67 -0.42", "S8 -3.082 2.671 0.025 -0.66 -0.32", "S9 0.008 2.678 0.022 -0.66 -0.39", "S10 -3.093 -2.671 0.023 -0.65 -0.33", "S11 -4.636 -0.007 0.021 -0.66 -0.33", "S12 -1.538 -0.003 3.169 -0.67 -0.56", "S13 1.614 0.028 3.140 -0.63 -0.40", "S14 3.185 -2.712 0.023 -0.64 -0.39", "S15 3.201 2.731 -0.009 -0.64 -0.39", "S16 4.790 0.001 0.001 -0.64 -0.39", "S17 3.218 -2.736 3.119 -0.65 -0.45"]}, "references": {"P_S(-1)": "One P lies on a 3-fold site of S, with 3 Mo at 2.44 Å."}, "primitive_cell_Å": ["3.1690 0.0000 0.0000", "-1.5845 2.7444 0.0000", "0.0000 0.0000 12.3240"], "supercell_matrix": [[4, 0, 0], [0, -1, -1], [3, 5, 0]], "nearest_image_Å": 12.7}, "run_times": ["r²SCAN relaxation in VASP, with core levels and a triplet's single point, 2 runs (119 to 120 atoms): 569 to 802 s each on 16 vCPUs (AMD EPYC, Intel Xeon).", "r²SCAN relaxation of the perfect cell in VASP, with core levels (120 atoms): 196 s on 16 vCPUs (AMD EPYC).", "r²SCAN single point in VASP, and its Bader charges in critic2, 3 runs (119 to 120 atoms): 137 to 184 s each on 16 vCPUs (AMD EPYC).", "r²SCAN single points without a core hole and with each, in VASP, from a semilocal warm-up, 4 runs (119 to 120 atoms): 333 to 496 s each on 16 vCPUs (AMD EPYC, Intel Xeon).", "HSE06 single point without a core hole, in VASP, from a semilocal warm-up, 3 runs (119 to 120 atoms): 697 to 1,398 s each on 16 vCPUs (AMD EPYC).", "HSE06 single point with a core hole, in VASP, from a semilocal warm-up, 6 runs (119 to 120 atoms): 639 to 1,154 s each on 16 vCPUs (AMD EPYC, Intel Xeon).", "PBEsol single points without a core hole and with each, in VASP, from a semilocal warm-up, 4 runs (119 to 120 atoms): 154 to 559 s each on 16 vCPUs (AMD EPYC, Intel Xeon).", "PBEsol single point without a core hole, in VASP, from a semilocal warm-up (120 atoms): 152 s on 16 vCPUs (AMD EPYC)."]}